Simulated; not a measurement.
{"formula": "ScNiBi", "space_group": "F-43m", "property": "relaxed structure and formation energy", "method": {"name": "r²SCAN", "program": "dft", "known_error": "On compounds other than oxides and halides in our tests, it missed measured formation enthalpies by 0.06 eV per atom and volumes by 1.6% on average."}, "notes": ["A learned potential took the relaxation's first steps, and DFT finished it. No distortion of lower symmetry was looked for, except any that an order of spins or orbitals brings, so the crystal may be unstable against one.", "The values with spin–orbit coupling rest on a further run, with no atom moved. All the others leave it out. In our tests on four compounds of Pb, formation energies lay 0.12 eV per atom below measured enthalpies on average without the coupling, and 0.03 below with it.", "The hull is built from a list of measured and predicted phases of these elements, in the same method. Most of those were relaxed by a learned potential and then loosely by DFT, which in a few left the potential's cell as it was.", "In our tests the cohesive energies of 22 transition metals missed by 0.4 eV per atom on average, and a compound carries its elements' errors in proportion.", "Without spin–orbit coupling, which lowers free atoms of Tl, Pb, Bi and Po, the cohesive energy is too high.", "Our list of phases has no other structure of this formula, so none was compared.", "Without spin–orbit coupling, the gap in r²SCAN of a compound of Pb, Bi or Po can be far wider than the real one, as it is in PbTe and Bi₂Te₃."], "caution": "Some of these results are doubtful; see the notes after them.", "structure": {"cell": {"a": 6.21}, "sites": [["Sc", "4a", 0, 0, 0], ["Ni", "4c", 0.25, 0.25, 0.25], ["Bi", "4b", 0.5, 0.5, 0.5]], "relaxed_in": "r²SCAN", "before_relaxation": {"source": "a calculated one from the Materials Project", "space_group": "F-43m", "cell": {"a": 6.223}, "sites": [["Sc", "4a", 0, 0, 0], ["Ni", "4c", 0.25, 0.25, 0.25], ["Bi", "4b", 0.5, 0.5, 0.5]]}}, "values": {"formation_energy_eV_per_atom": -0.703, "energy_above_hull_meV_per_atom": 0, "cohesive_energy_eV_per_atom": 4.36, "band_gap_eV": 0.26, "gap_is_direct": false, "least_direct_gap_eV": 1.13, "density_g_per_cm3": 8.67, "volume_Å3_per_atom": 19.95, "magnetic_order": "none", "formation_energy_with_spin_orbit_eV_per_atom": -0.66, "band_gap_with_spin_orbit_eV": 0.21, "least_direct_gap_with_spin_orbit_eV": 0.85, "dimensions_of_bonding": 3, "is_polar": false, "nearest_neighbours_Å": {"Ni–Bi": 2.69, "Sc–Ni": 2.69}, "neighbours": {"Sc": "4 Ni at 2.69 Å and 6 Bi at 3.10 Å", "Ni": "4 Sc at 2.69 Å and 4 Bi at 2.69 Å", "Bi": "4 Ni at 2.69 Å and 6 Sc at 3.10 Å"}, "lowest_mixture_of_other_formulas": [{"formula": "ScBi", "space_group": "P6_3/mmc", "share_of_atoms": 0.667, "formation_energy_eV_per_atom": -0.85, "structure_is_from": "our own calculations"}, {"formula": "Ni", "share_of_atoms": 0.333}], "energy_above_that_mixture_meV_per_atom": -136}, "notes_on_the_results": {"notes": ["With a gap as narrow as this crystal's, r²SCAN can put the wrong valley lowest, as it does in Ge.", "The formation energy is relative to hcp Sc (ferromagnetic in r²SCAN, unlike the real metal; the moments lower it by about 40 meV per atom), ferromagnetic fcc Ni and rhombohedral Bi.", "The relaxed crystal is itself among the listed phases, one from the Materials Project, and the Materials Project or the COD lists a sample in its space group.", "No moments survive from a start with parallel spins.", "The band gap is indirect, from Γ to X. The least direct gap lies at a point near k = (0.17, 0.06, 0). Here k is in the reciprocal axes of the conventional cell."]}, "run_times": {"relaxation_and_ground_state": ["r²SCAN single point, 6 runs (3 atoms): from 1 s (6×6×6 k-mesh, light settings) to 6 s (864 k-points) on 4 vCPUs, summing to 21 s.", "r²SCAN relaxation (3 atoms, 7×7×7 k-mesh, 4 steps): 4 s on 4 vCPUs (AMD EPYC).", "r²SCAN single point with band energies, 3 runs (3 atoms, 7×7×7 k-mesh): from 4 s (bands at 11 k-points) to 6 s (bands at 73 k-points) on 4 vCPUs (Intel Xeon), summing to 14 s.", "r²SCAN+SOC single point with band energies (3 atoms, 6×6×6 k-mesh, bands at 10 k-points): 15 s on 4 vCPUs (Intel Xeon).", "Together these used 3.6 vCPU-minutes."]}}